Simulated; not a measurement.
{"formula": "Ba3LaScS6", "space_group": "R-3c", "property": "electronic permittivity and Born charges", "method": {"name": "HSE06 perturbation theory, with the ions held, on the structure from r²SCAN+rVV10", "program": "dft", "known_error": "In our tests of HSE06 on 19 crystals without moments, the electronic permittivity was typically 2% from the measured one, and at worst 35% too low."}, "notes": ["The indices and the reflectance, at normal incidence, hold well below the gap and above the vibrations, and the polarisability is by Clausius and Mossotti's relation. A single permittivity is a mean over directions, and the single index and the reflectance follow from the mean electronic permittivity. The principal indices are listed lowest first, and the birefringence is their spread.", "Tensors have x along a and y in the plane of a and b, and a Born tensor is that of the atom at its site's listed position, with a row for each direction of the field.", "The structure's stability wasn't tested in HSE06.", "The remaining notes are on the crystal's structure and ground state.", "The gap in r²SCAN+rVV10 is typically 20 to 30% too narrow, by our tests."], "values": {"electronic_permittivity": 5.17, "refractive_index": 2.27, "principal_refractive_indices": [2.233, 2.233, 2.355], "birefringence": 0.122, "reflectance_below_the_gap": 0.151, "electronic_polarisability_Å3_per_formula_unit": 41.6, "electronic_permittivity_tensor": [[4.99, 0, 0], [0, 4.99, 0], [0, 0, 5.54]], "born_charges_e": [{"site": "Ba", "mean": 2.74, "tensor": [[2.75, 0, 0], [0, 3.04, 0.45], [0, 0.27, 2.42]]}, {"site": "La", "mean": 3.69, "tensor": [[2.58, 0, 0], [0, 2.58, 0], [0, 0, 5.9]]}, {"site": "Sc", "mean": 3.48, "tensor": [[3.13, 0.12, 0], [-0.12, 3.13, 0], [0, 0, 4.18]]}, {"site": "S", "mean": -2.56, "tensor": [[-2.12, 0.43, -0.11], [0.31, -2.67, 0.1], [-0.05, 0.03, -2.89]]}]}, "structure": {"cell": {"a": 12.09, "c": 14.207}, "sites": [["Ba", "18e", 0.3749, 0, 0.25], ["La", "6a", 0, 0, 0.25], ["Sc", "6b", 0, 0, 0], ["S", "36f", 0.0241, 0.1827, 0.3899]], "relaxed_in": "r²SCAN+rVV10", "starting_structure": "a guess, made by putting other elements into another crystal's structure, and relaxing or resizing it with learned potentials"}, "ground_state": {"method": "r²SCAN+rVV10", "program": "dft", "energy_above_hull_meV_per_atom": 0, "magnetic_order": "none"}, "run_times": {"this_property": ["HSE06 single point (22 atoms, 3×3×3 k-mesh): 68 s on 16 vCPUs (Intel Xeon).", "HSE06 DFPT permittivity and Born charges with their ground state (22 atoms, 3×3×3 k-mesh, further k-points of its own for the field's response): 2.8 min on 32 vCPUs (Intel Xeon).", "Together these used 1.8 vCPU-hours."]}}